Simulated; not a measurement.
{"formula": "La2CrSbO7", "space_group": "Imma", "property": "orbital make-up of the electronic states", "method": {"name": "r²SCAN+U (U = 1 eV on Cr), with Löwdin's projections of the states", "program": "our DFT code", "known_error": "In our tests on eleven compounds of Cr to Ni, VASP's U, which acts on other orbitals than our DFT code's, gave the d states 1 to 9 points more of the valence edge, in one made the lowest empty state another band's, and moved the d states' centre up by up to 0.4 eV and the anion's p down by up to 0.6 in the five where those were compared, while another choice of orbitals often changes a share by 10 to 60% of itself."}, "notes": ["Our DFT code projects the states on free atoms' orbitals, made orthogonal by Löwdin's method, and our own script averages over energy, so counts and shares are approximate.", "A shell's centre is the mean energy of the middle 80% of its filled states, over all its element's atoms, and its marks are the means around their 10% and 90% points. Its count includes its share of the bonds, so a formally empty shell has one too.", "What a shell has below the lowest energy that is counted, as in the 2s bands of N, O and F, is left out, so its count can be short.", "Energies are from the valence-band top, and states are counted down to −12 eV, or −17 for Sb 5s. A shell may have gaps between its marks, so its centre is a mean and needn't be a level. Weight in a distant band can pull a mark far out, and the centre too.", "The U lowers the filled states of the shell that it acts on and raises the empty ones, so these figures depend on its size.", "The shares of the highest filled and the lowest empty state are means over any states that are degenerate with them. Those within 0.3 eV can differ, since a flatter band nearby can outweigh that state.", "The rest of the states lies in shells that aren't named, such as most elements' outer s, or in no orbital, as between the atoms. Most metals' empty p shells aren't projected on, so their neighbours' counts and shares take in part of that weight.", "The d shell of La is wide enough to take in part of the neighbours' states, so its weight in the filled states can be too high.", "The f shell of La is empty in the free atom, so its count is mixed in from other states, and its weight in the filled states depends much on the projection.", "These states are calculated without spin–orbit coupling, which would split Sb 5p.", "The remaining notes are on the crystal's structure and ground state.", "In our tests on oxides, the gap in r²SCAN with a U missed measured ones by 0.5 eV on average, and was about as often too wide as too narrow.", "r²SCAN+U can choose the wrong magnetic order, or give one to a crystal that really has none."], "caution": "The crystal's structure or ground state is in some doubt; see the notes after the results.", "values": {"filled_shells": {"La 5d": {"electrons_per_atom": 1.1, "centre_eV": -4.04, "lower_mark_eV": -5.6, "upper_mark_eV": -2.3}, "La 4f": {"electrons_per_atom": 0.2, "centre_eV": -3.11, "lower_mark_eV": -4.8, "upper_mark_eV": -1.8}, "Cr 3d": {"electrons_per_atom": 4.0, "centre_eV": -2.42, "lower_mark_eV": -4.8, "upper_mark_eV": -0.7}, "Sb 5s": {"electrons_per_atom": 0.7, "centre_eV": -9.39, "lower_mark_eV": -10.5, "upper_mark_eV": -6.4}, "Sb 5p": {"electrons_per_atom": 1.1, "centre_eV": -6.09, "lower_mark_eV": -7.6, "upper_mark_eV": -4.3}, "O 2p": {"electrons_per_atom": 4.9, "centre_eV": -3.61, "lower_mark_eV": -6.0, "upper_mark_eV": -1.9}}, "shares_within_0.3_eV_of_the_valence_band_top_percent": {"O 2p": 49, "Cr 3d": 43, "La 5d": 2, "La 4f": 1, "the rest": 4}, "shares_within_0.3_eV_of_the_conduction_band_bottom_percent": {"Cr 3d": 41, "O 2p": 20, "Sb 5s": 16, "La 5d": 4, "La 4f": 1, "Sb 5p": 1, "the rest": 18}, "shares_of_the_highest_filled_state_percent": {"O 2p": 53, "Cr 3d": 39, "La 4f": 2, "La 5d": 1, "the rest": 4}, "shares_of_the_lowest_empty_state_percent": {"Cr 3d": 36, "O 2p": 18, "Sb 5s": 16, "La 5d": 6, "the rest": 25}, "other_spins_edge_below_the_valence_band_top_eV": 1.24, "other_spins_edge_above_the_conduction_band_bottom_eV": 0.1, "top_and_bottom_have_opposite_spins": false}, "structure": {"cell": {"a": 7.464, "b": 7.478, "c": 10.488}, "sites": [["La", "4a", 0, 0, 0], ["La", "4c", 0.25, 0.25, 0.25], ["Cr", "4d", 0.25, 0.25, 0.75], ["Sb", "4b", 0, 0, 0.5], ["O", "4e", 0, 0.25, 0.1276], ["O", "4e", 0, 0.25, 0.4263], ["O", "4e", 0, 0.25, 0.8315], ["O", "16j", 0.1956, 0.0454, 0.6248]], "relaxed_in": "r²SCAN+U (U = 1 eV on Cr)", "starting_structure": "a guess, made by putting other elements into another crystal's structure, and relaxing or resizing it with learned potentials"}, "ground_state": {"method": "r²SCAN+U", "program": "our DFT code", "energy_above_hull_meV_per_atom": 30, "magnetic_order": "ferromagnetic", "kind_of_order_is_decided_in_this_method": false}, "notes_on_the_results": {"notes": ["The remaining notes are on the crystal's structure and ground state.", "The magnetic order is undecided, since the lowest states are too close to rank with confidence.", "The gap depends on the order: in r²SCAN+U and on the same k-points, another state, with opposed spins and no net moment, has a gap that is 0.15 eV wider."]}, "run_times": {"this_property": ["Our DFT code, r²SCAN+U single point with density of states (22 atoms, 5×5×5 k-mesh, 11×11×11 k-mesh for the density of states, spin-polarised): 1.9 min on 16 vCPUs (AMD EPYC)."]}}